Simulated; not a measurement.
{"formula": "La2GaSn", "space_group": "Amm2", "property": "relaxed structure and formation energy", "method": {"name": "r²SCAN", "program": "dft", "known_error": "On alloys and other crystals with few anions or none in our tests, it missed measured formation enthalpies by 0.05 eV per atom and volumes by 1.5% on average. Its competing phases and elements may have used any of our builds. Put on one zero, their energies agreed within 0.13 meV per atom in nine of ten, but about one magnetic run in fifty ended in another state."}, "notes": ["A learned potential took the relaxation's first steps, and DFT finished it. No distortion of lower symmetry was looked for, except any that an order of spins or orbitals brings, so the crystal may be unstable against one.", "The values with spin–orbit coupling rest on a further run, with no atom moved and the spins started along c. All the others leave it out.", "The hull is built from a list of measured and predicted phases of these elements, in the same method. Most of those were relaxed by a learned potential and then loosely by DFT, which in a few left the potential's cell as it was.", "The states at the Fermi level are averaged over about 0.1 eV.", "A label such as La1 counts that element's sites, in the structure's order.", "The formation energy is relative to double hcp La, α-Ga and grey Sn.", "r²SCAN puts grey tin, the reference for Sn, about 0.1 eV per atom too far below white tin, the metal (against the real difference in Mehl et al., arXiv:2010.07168). So a metal's formation energy can be about 0.1 eV too high for each Sn atom, as our fit to measured intermetallics also finds, with a wide scatter. That changes its energy above the hull only where elemental Sn is a competing phase.", "r²SCAN can give a metal moments that are too large, or that the real one lacks, and can choose the wrong order."], "caution": "Some of these results are doubtful; see the notes after them.", "structure": {"cell": {"a": 4.358, "b": 4.716, "c": 11.815}, "sites": [["La", "2a", 0, 0, 0], ["La", "2b", 0.5, 0, 0.2829], ["Ga", "2a", 0, 0, 0.7219], ["Sn", "2b", 0.5, 0, 0.5725]], "relaxed_in": "r²SCAN", "before_relaxation": {"source": "a calculated one, made by putting other elements into a structure from the Materials Project or the Crystallography Open Database and relaxing it with the learned potential PET-OMat", "space_group": "Amm2", "cell": {"a": 4.37, "b": 4.719, "c": 11.823}, "sites": [["La", "2a", 0, 0, 0], ["La", "2b", 0.5, 0, 0.2803], ["Ga", "2a", 0, 0, 0.723], ["Sn", "2b", 0.5, 0, 0.5692]]}}, "values": {"formation_energy_eV_per_atom": -0.834, "energy_above_hull_meV_per_atom": 29, "cohesive_energy_eV_per_atom": 4.32, "band_gap_eV": 0.0, "states_at_fermi_level_per_eV_per_atom": 0.45, "unenhanced_sommerfeld_coefficient_mJ_per_K2_per_mol_of_atoms": 1.06, "density_g_per_cm3": 6.38, "volume_Å3_per_atom": 30.36, "magnetic_order": "ferromagnetic", "kind_of_order_is_decided_in_this_method": false, "net_moment_μB_per_formula_unit": 1.02, "formation_energy_with_spin_orbit_eV_per_atom": -0.837, "band_gap_with_spin_orbit_eV": 0.0, "states_at_fermi_level_with_spin_orbit_per_eV_per_atom": 0.45, "dimensions_of_bonding": 3, "is_polar": true, "nearest_neighbours_Å": {"Ga–Sn": 2.8, "La–Ga": 3.29}, "neighbours": {"La1": "3 Ga (1 at 3.29 and 2 at 3.53 Å), 4 Sn at 3.32 Å and 6 La (2 at 3.99 and 4 at 4.11 Å)", "La2": "4 Ga at 3.29 Å, 3 Sn (1 at 3.42 and 2 at 3.43 Å) and 6 La (2 at 3.99 and 4 at 4.11 Å)", "Ga": "2 Sn at 2.80 Å (102° apart) and 7 La (5 at 3.29 and 2 at 3.53 Å)", "Sn": "2 Ga at 2.80 Å (102° apart) and 7 La (4 at 3.32, 1 at 3.42 and 2 at 3.43 Å)"}, "lowest_mixture_of_other_formulas": [{"formula": "La4Sn3", "space_group": "I-43d", "share_of_atoms": 0.583, "formation_energy_eV_per_atom": -0.931, "structure_is_by_analogy": true}, {"formula": "La2Ga3", "space_group": "Cmcm", "share_of_atoms": 0.417, "formation_energy_eV_per_atom": -0.768, "structure_is_from": "Alexandria"}], "energy_above_that_mixture_meV_per_atom": 29}, "notes_on_the_results": {"notes": ["Another structure of this formula, one from Alexandria in space group P2_1/m, lies 4 meV per atom below the crystal, which counts as a tie, and has nearly the same volume.", "The magnetic order is undecided, since the lowest states are too close to rank with confidence."]}, "run_times": {"relaxation_and_ground_state": ["The learned potential PET-MAD, first guess at the structure, which DFT may not use (4 atoms): 9 s on 4 vCPUs (Intel Xeon).", "r²SCAN single point, 8 runs: from 11 s (4 atoms, 80 k-points, spin-polarised) to 28 s (8 atoms, 210 k-points, spin-polarised, light settings) on 4 vCPUs (AMD EPYC), summing to 2.6 min.", "r²SCAN single point, 2 runs (8 atoms, spin-polarised, light settings): 16 s (240 k-points) and 33 s (200 k-points) on 16 vCPUs (AMD EPYC).", "r²SCAN relaxation (4 atoms, 336 k-points, spin-polarised, 5 steps): 13 s on 16 vCPUs (AMD EPYC).", "r²SCAN single point, 5 runs (spin-polarised): from 17 s (8 atoms, 240 k-points, light settings) to 41 s (16 atoms, 160 k-points, light settings) on 16 vCPUs (AMD EPYC), summing to 2.3 min.", "r²SCAN single point, 3 runs (4 atoms, spin-polarised, light settings): from 21 s (480 k-points) to 25 s (640 k-points) on 4 vCPUs (AMD EPYC), summing to 71 s.", "r²SCAN relaxation, 2 runs (spin-polarised): 21 s (8 atoms, 168 k-points, 5 steps) and 63 s (4 atoms, 1,760 k-points, 6 steps) on 16 vCPUs (AMD EPYC).", "r²SCAN single point with band energies (4 atoms, 1,760 k-points, bands at 268 k-points, spin-polarised): 31 s on 16 vCPUs (AMD EPYC).", "r²SCAN single point with density of states (4 atoms, 1,296 k-points, spin-polarised): 28 s on 16 vCPUs (AMD EPYC).", "r²SCAN+SOC single point with density of states (4 atoms, 1,296 k-points): 63 s on 16 vCPUs (AMD EPYC).", "Together these used 2.1 vCPU-hours."]}}